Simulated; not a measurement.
{"formula": "SrTeO4", "space_group": "Pbcn", "property": "point defect", "of": {"defect": "Li on Sr's site"}, "method": {"name": "HSE06 supercell at one k-point, with the atoms held where r²SCAN left them after a search in PBEsol, and corrected for its size", "program": "VASP 6.6.1, with our DFT code for the band gap and the permittivities, and pydefect 0.10.1 for the correction", "known_error": "Only two deep acceptors' levels were checked, which were 0.06 and 0.13 eV deeper than measured; it binds localised holes less deeply than our study in r²SCAN, by up to 2 eV in the widest gaps."}, "notes": ["Charges from +3 to −1 were calculated, in a supercell of 96 atoms whose images lie 11.2 Å apart. There, at one mean-value k-point, away from Γ, VASP relaxed 16 defect structures with PBEsol, and then, with r²SCAN, the best at each charge that the defect held. A relaxation stops, often at its first step in the second functional, once it is predicted to gain under 4 meV more in the first or 8 meV in the second, and that gain is counted. One that runs out of steps may have up to 50 meV left. The size correction (after Kumagai and Oba) uses a static permittivity of 7.2 to 12.7 by axis.", "VASP then ran HSE06 on four of the defect's structures and on the perfect cell, with the atoms held. Those are the states that were stable in r²SCAN or might become so, and the hybrid hasn't tested any other charge. The valence-band top is the perfect cell's highest level, moved by r²SCAN's step from its k-point to the true top, and the gap of 4.3 eV is HSE06's by our DFT code. These values leave out spin–orbit coupling, which hardly changes the ground state's gap.", "Only the nearest neighbours are listed, so longer bonds may be left out.", "The remaining notes are on the crystal's structure and ground state.", "The gap in r²SCAN is typically 20 to 30% too narrow, by our tests."], "caution": "Some of these results are doubtful; see the notes after them.", "values": {"host_band_gap_eV": 4.32, "stable_charges": null, "transition_levels": [{"charges": "+2/0", "above_valence_band_eV": null, "below_conduction_band_eV": null}, {"charges": "0/-1", "above_valence_band_eV": 1.3, "below_conduction_band_eV": 3.02}]}, "structure": {"cell": {"a": 5.6, "b": 13.15, "c": 5.03}, "sites": [["Sr", "4c", 0, 0.1664, 0.25], ["Te", "4c", 0, 0.4302, 0.25], ["O", "8d", 0.1874, 0.4577, 0.5724], ["O", "8d", 0.2143, 0.3333, 0.1314]], "relaxed_in": "r²SCAN", "starting_structure": "a measured one from the Crystallography Open Database"}, "ground_state": {"method": "r²SCAN", "program": "our DFT code", "energy_above_hull_meV_per_atom": 0, "magnetic_order": "none"}, "notes_on_the_results": {"notes": ["The study in r²SCAN has these doubts. The closed shell at a charge of +1 came out unstable beside a stable open one, from whose structure it wasn't started. So a lower form or spin of it may have been missed, and its energy and levels aren't settled. By this method a hole also traps itself in the perfect crystal, by 1.05 eV, so no more than the rest of its depth binds it to the defect. The hybrid ran only on its structures, so a level beside a charge of +1 isn't settled here either.", "As the Fermi level rises through the gap, the defect's charge seems to go from +2 to 0, then −1. (+2/0) isn't settled, and came out 0.38 eV above the valence-band top and 3.94 eV below the conduction-band bottom. It takes more than one electron at once (negative U), and there the charge +1 lies 0.20 eV higher. (0/−1) lies 1.30 eV above the valence-band top and 3.02 eV below the conduction-band bottom.", "Counting from the valence-band top, the study from r²SCAN's energies, in the same gap, has (+2/0) unsettled at 0.11 eV; (0/−1) at 1.84 eV. That study's energy at a charge of 0 isn't plain r²SCAN's, whose self-interaction tends to spread a carrier. The trapped hole's energy is taken from its orbital, as calculated in the same structure without that carrier. Not all of that study's levels are settled.", "At a charge of −1, it has 3 O at 2.05 to 2.38 Å, where Sr had 6 O at 2.50 to 2.57 Å (of which 3 O are now 2.83 to 3.01 Å away), and lies 0.7 Å off the site. At a charge of 0, with one unpaired electron and 93% of the atoms' spin on two O, it has 3 O at 1.95 to 2.16 Å, where Sr had 6 O at 2.50 to 2.57 Å (of which 3 O are now 2.85 to 3.31 Å away), and lies 0.8 Å off the site. At a charge of +2, with one unpaired electron and 92% of the atoms' spin on two O, it has 4 O at 1.90 to 2.46 Å, where Sr had 6 O at 2.50 to 2.57 Å (of which 2 O are now 2.94 to 2.97 Å away), and lies 0.7 Å off the site, and one O atom has moved 1.2 Å off its site, and two O have formed a bond of 1.54 Å.", "At a charge of 0, HSE06 leaves a force of 0.9 eV/Å, net of any in the perfect cell, on an atom, so that state might gain up to some tenths of an eV by relaxing. With self-interaction taken out, the study in r²SCAN traps a hole 1.84 eV from the valence-band top, at a charge of 0. Methods can differ by half an eV or more on such a carrier, even on one structure.", "HSE06 often makes so wide a gap too narrow, by a few tenths of an eV or, in the widest, by over 2 eV, so levels may lie further from one edge or both than is given, and one just inside the true gap may be missed."]}, "run_times": {"this_property": ["Our DFT code, r²SCAN single point (24 atoms, 24 k-points): 13 s on 4 vCPUs (Intel Xeon 6975P-C).", "Our DFT code, HSE06 single point with band energies (24 atoms, 18 k-points, bands at 1 k-point): 83 s on 16 vCPUs (AMD EPYC).", "Our DFT code, r²SCAN single point with band energies (24 atoms, 64 k-points, bands at 4 k-points): 21 s on 4 vCPUs (AMD EPYC).", "Our DFT code, r²SCAN DFPT Γ-point phonons, permittivity and Born charges with their ground state (24 atoms, 24 k-points, further k-points of its own for the field's response): 5.6 min on 4 vCPUs (Intel Xeon Platinum 8259CL).", "pydefect, finite-size charge corrections, 32 runs: 2 to 4 s each on 4 vCPUs (AMD EPYC), summing to 81 s.", "Its runs, timed or not, include those on the perfect crystal, and the semilocal search for the defect's structures."]}}